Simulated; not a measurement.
{"material": "amorphous Sn₇₅Ga₁₃Zn₁₂ oxide", "nominal_atomic_percent": {"Ga": 4.62, "O": 64.48, "Sn": 26.64, "Zn": 4.26}, "how_its_cells_were_made": "The learned potential PET-MAD-S 1.6 cooled 6 melts of about 100 atoms (starting temperature 3100 to 3600 K) at 68 to 220 K/ps, with its pressure corrected to DFT's, to 45% of their starting temperature, and then to 300 K in a few ps. VASP, in r²SCAN+rVV10 without spin, then relaxed each glass's atoms and volume at 0 K. Springs kept the hot anions from pairing. So fast a quench leaves more disorder than a real glass has, and the composition may really crystallise or unmix.", "cell": "Number 5 of 6. One cell's values scatter about the glass's.", "atoms_in_the_cell": {"Ga": 4, "O": 63, "Sn": 26, "Zn": 5}, "structure": {"method": "A learned potential's quench, last relaxed in r²SCAN+rVV10 by our DFT code.", "cubic_cell_side_angstrom": 10.742, "positions_angstrom": {"Ga": [[4.03, 9.64, 9.01], [10.54, 8.9, 5.6], [9.67, 5.65, 5.64], [2.1, 0.17, 0.24]], "O": [[4.9, 6.67, 4.27], [1.08, 2.84, 7.13], [10.51, 4.53, 4.47], [7.12, 7.85, 3.92], [3.13, 8.35, 3.65], [1.31, 6.49, 3.06], [4.39, 3.02, 10.02], [2.14, 2.19, 3.85], [0.67, 9.37, 7.17], [3.8, 5.81, 6.98], [7.21, 3.61, 2.94], [0.49, 3.29, 9.75], [3.36, 8.07, 8.25], [8.99, 2.95, 6.89], [1.63, 7.3, 5.79], [3.78, 10.32, 10.65], [10.54, 6.01, 0.68], [6.63, 6.84, 6.98], [4.64, 2.02, 5.37], [3.57, 2.71, 7.64], [9.2, 3.99, 1.27], [8.75, 9.61, 10.2], [7.79, 7.19, 0.43], [0.13, 5.42, 7.06], [0.57, 9.36, 4.04], [4.87, 10.7, 3.78], [4.6, 3.22, 2.27], [2.02, 10.4, 2.1], [8.7, 6.17, 2.84], [5.64, 4.15, 4.77], [2.38, 0.14, 5.67], [2.18, 2.02, 0.55], [5.55, 8.85, 1.7], [4.55, 0.19, 7.77], [9.95, 0.54, 7.98], [8.88, 5.0, 8.91], [2.42, 7.83, 0.72], [8.39, 8.83, 7.86], [8.79, 9.88, 5.46], [5.97, 3.61, 7.49], [0.61, 7.5, 9.12], [7.43, 1.87, 5.03], [10.29, 8.58, 1.72], [2.15, 5.26, 9.05], [7.12, 0.78, 7.57], [8.98, 1.53, 0.24], [6.23, 0.78, 10.02], [7.91, 5.29, 5.29], [10.48, 1.1, 2.34], [8.04, 9.95, 2.13], [10.69, 1.12, 5.39], [2.8, 4.51, 4.88], [9.43, 7.46, 5.6], [2.09, 0.87, 8.91], [5.57, 9.13, 5.74], [5.09, 6.13, 9.94], [6.38, 1.31, 2.01], [5.8, 5.86, 1.85], [6.89, 3.98, 10.73], [2.98, 4.85, 0.89], [0.83, 3.74, 2.05], [5.73, 8.74, 9.21], [0.45, 10.23, 10.48]], "Sn": [[8.37, 8.04, 2.22], [1.51, 8.46, 2.39], [8.56, 5.42, 10.74], [8.74, 1.01, 6.27], [7.68, 2.61, 1.26], [5.46, 1.97, 8.51], [7.24, 10.09, 8.98], [1.63, 6.23, 10.71], [5.08, 6.94, 8.12], [7.56, 8.3, 6.0], [4.99, 4.54, 0.54], [10.27, 9.29, 8.86], [10.25, 3.81, 8.11], [5.89, 2.22, 3.76], [1.09, 0.76, 7.14], [1.07, 0.53, 3.75], [5.17, 8.67, 3.65], [6.67, 5.53, 3.68], [4.29, 3.94, 6.23], [9.63, 10.52, 1.09], [2.89, 6.48, 4.48], [10.45, 5.21, 2.6], [2.66, 3.17, 2.17], [4.36, 0.09, 5.74], [1.76, 6.7, 7.64], [2.43, 2.89, 9.3]], "Zn": [[1.15, 3.37, 5.19], [10.68, 2.55, 0.77], [5.43, 10.68, 1.03], [5.75, 7.44, 0.48], [7.35, 3.65, 6.11]]}}, "density": {"method": "The volume that VASP's r²SCAN+rVV10 gave after the learned potential's quench.", "known_error": "It was 4% from the measured density (root mean square) in 45 oxide glasses and dense films.", "g_per_cm3": 6.3}, "thermal_conductivity": {"method": "Calculated by the harmonic theory of Allen and Feldman, in r²SCAN+rVV10 without spin, by our plane-wave PAW DFT code. That relaxed the cell's atoms again at its volume, to 0.003 eV/Å, and found its force constants by perturbation theory, at 500 eV and Γ. They were interpolated to 4×4×4 wavevectors, with the long-ranged forces of the Born charges. A mode's diffusivity sums its couplings to the others by the heat flux, and we gave that sum's delta function a Gaussian's standard deviation of 1.1 meV, which is four spacings of the lower half of the modes. The modes have Bose–Einstein statistics, and the structure is frozen at every temperature. Anharmonicity, the long free paths of sound waves, any electrons' heat and a film's interfaces are left out.", "known_error": "It usually reads low, and it failed its check on films. For about 55 bulk oxide glasses at room temperature, it gave a median 0.8 of the measured value, and 0.65 to 1.1 for eight in ten. About a quarter of those were measured as diffusivities, which we multiplied by our own heat capacities. For 19 oxide and nitride films the median was 0.8 too, but that range was 0.5 to 1.6, and it predicted the changes between one laboratory's films no better than assuming none. In–Zn and In–Ga–Zn oxides read 0.45 to 0.75, and no oxide of Hf or Zr could be checked. Other temperatures are nearly unchecked, and the cold values can be much lower still, as Si₃N₄'s was at 100 K.", "at_300_k_w_per_m_k": 0.791, "along_x_y_and_z_at_300_k_w_per_m_k": [0.796, 0.809, 0.768], "by_temperature_w_per_m_k": {"100 K": 0.427, "150 K": 0.571, "200 K": 0.671, "250 K": 0.741, "300 K": 0.791, "400 K": 0.852, "500 K": 0.886, "600 K": 0.906}}, "dielectric_response": {"method": "Perturbation theory in r²SCAN+rVV10 by our DFT code, on a shifted 2×2×2 mesh, with the ions' part from the harmonic modes at Γ. One soft mode can dominate that part in a cell.", "known_error": "These weren't themselves checked against measurements. In 356 oxide cells both constants were a median 2% above those of a method in VASP, whose static constant erred by about 25% against measured oxides. That one was 1.6 to 1.8 times too high for five of nine films with much La or Zr, and only 0.4 to 0.6 of the four highest measured constants, those of Nb₂O₅, SrTa₂O₆, LaLuO₃ and a bismuth borate.", "electronic_dielectric_constant": 4.21, "static_dielectric_constant": 14.2, "mean_born_charges_e": {"Ga": 3.06, "O": -2.05, "Sn": 4.06, "Zn": 2.28}}, "notes_on_the_results": {"remarks": ["1 of the 6 melts showed Bragg peaks at first, and ended amorphous only when cooled again, faster."]}, "run_times": ["r²SCAN+rVV10 relaxation, perturbation theory with a field and Allen–Feldman sums in our DFT code (98 atoms): 706 s on 16 vCPUs (AMD EPYC)."]}